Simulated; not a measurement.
{"formula": "RbLi3Hg4Br12", "space_group": "R32", "property": "Bader charges", "method": {"name": "r²SCAN+rVV10, with Bader's analysis of the density", "program": "our DFT code", "known_error": "In our tests on over 100 crystals, our DFT code's and VASP's mean charges of an element differed by 0.01 e in the median, and by about 0.3 e at most, in perchlorates, where our DFT code's match a calculation with all the electrons."}, "notes": ["A Bader charge is not an oxidation state: in a salt it's usually smaller, and in an alloy it also counts how the atoms share the space.", "Our own script averages the atoms' charges, and gives any maximum of the density on a bond between two like atoms of a non-metal or metalloid to those atoms.", "The values leave out spin–orbit coupling.", "The remaining notes are on the crystal's structure and ground state.", "The gap of a halide in r²SCAN+rVV10 is typically 25 to 35% too narrow, by our tests."], "structure": {"cell": {"a": 14.972, "c": 9.89}, "sites": [["Rb", "3a", 0, 0, 0], ["Li", "9d", 0.5633, 0, 0], ["Hg", "3b", 0, 0, 0.5], ["Hg", "9e", 0.4321, 0, 0.5], ["Br", "9e", 0.6023, 0, 0.5], ["Br", "9e", 0.83, 0, 0.5], ["Br", "18f", 0.0708, 0.2313, 0.1684]], "relaxed_in": "r²SCAN+rVV10", "starting_structure": "a calculated one from the Alexandria database"}, "values": {"mean_charges_e": {"Rb": 0.87, "Li": 0.91, "Hg": 0.7, "Br": -0.53}, "mean_basin_volumes_Å3": {"Rb": 31.4, "Li": 3.8, "Hg": 28.1, "Br": 39.0}}, "ground_state": {"method": "r²SCAN+rVV10", "program": "our DFT code", "energy_above_hull_meV_per_atom": 93, "magnetic_order": "none"}, "notes_on_the_results": {"notes": ["The basins leave out 3% of the cell, where the density is under 0.001 electrons per bohr³."]}, "run_times": {"this_property": ["Our DFT code, r²SCAN+rVV10 single point with Bader charges (20 atoms, 4×4×4 k-mesh): 15 s on 16 vCPUs (Intel Xeon)."]}}